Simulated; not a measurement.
{"material": "Al(001) on B-ended HfB₂(0001) (aluminium diboride structure)", "family": "metal films on borides", "design": {"metal": "Al(001)", "substrate": "HfB2(0001):B"}, "interface": "Al(001) on B-ended HfB₂(0001) (aluminium diboride structure)", "metal_structure": "fcc", "model": "A clean film on a clean face, at 0 K. It is strained to a common cell with at least six of its atoms to a layer, and never to a smaller one or a multiple of that, even where the two lattices match, so it usually meets the face at many different sites. The work of adhesion is the work to part them, or twice the metal's surface energy if that is less. The contact angle follows from it by the Young–Dupré equation.", "method": "r²SCAN+rVV10 with PAW at 450 eV, in the DFT code. The learned potential PET-MAD searched for the face's reconstruction and the film's placing, and DFT relaxed the lowest that it found, with the ceramic's lower half held and the film's outer layers rigid. There is no dipole correction. Each material's crystal and surface energy, and an insulator's band edges, were calculated once beforehand, and aren't among this design's timed runs.", "check_against_measurements": {"summary": "The work of adhesion was compared with published wetting, mostly read at second hand (Samsonov 1973, Passerone 2006 and 2007, and others). Nearly all is of liquid drops, whose works were divided by 0.78, the median ratio of the liquids' measured tensions to the calculated surface energies. On 18 pairs, changes were 1.21 J/m² off, against 1.36 for predicting none. All 18 were calculated to wet fully, though 13 were measured at over 90°, perhaps on oxidised faces. Each value is then twice the metal's surface energy, whatever the substrate. With one disputed pair, Cu on TiB₂, the method is no better than predicting no change. The height is unchecked. Those pairs are all on TiB₂, ZrB₂ and HfB₂, so the other borides are unchecked, as are films of Sb, Bi and compounds.", "properties": {"work of adhesion": {"bar": "missed, with an error in a change of 1.21 J/m² where at most 0.45 was allowed, and 55% of signs right where 80% were needed", "least_change_taken_as_resolved": "1.3 J/m²"}}}, "work_of_adhesion_J_per_m2": 2.39, "work_to_part_J_per_m2": 3.54, "work_to_part_before_sides_relax_J_per_m2": 3.89, "work_to_part_by_PET_MAD_J_per_m2": 2.72, "given_back_as_sides_relax_J_per_m2": {"film": 0.15, "ceramic": 0.2}, "contact_angle_degrees": 0, "metal_surface_energy_J_per_m2": 1.2, "ceramic_surface_energy_mean_of_both_faces_J_per_m2": 4.41, "first_layer_above_highest_ceramic_atom_angstrom": 1.82, "first_layer_to_nearest_ceramic_atom": {"Al–Hf": {"least_angstrom": 3.36, "mean_angstrom": 3.71, "film_atoms": 10, "film_atoms_near_the_least": 5, "near_means_within_angstrom": 0.35}, "Al–B": {"least_angstrom": 2.23, "mean_angstrom": 2.29, "film_atoms": 10, "film_atoms_near_the_least": 10, "near_means_within_angstrom": 0.35}}, "in_the_top_angstrom_of_a_cell_of_the_bare_face": "2 B", "area_angstrom2": 76.5, "film_principal_strains": [-0.0006, -0.0384], "angle_as_laid_between_film_shortest_in_plane_bond_and_face_shortest_repeat_degrees": 0.0, "k_mesh": [5, 2, 1], "structure_relaxed_by_PET_MAD": {"cell_angstrom": [[0.0, 5.425, 0.0], [-14.096, 2.713, 0.0], [0.0, 0.0, 27.557]], "elements": ["Hf", "Hf", "Hf", "Hf", "Hf", "Hf", "Hf", "Hf", "Hf", "B", "B", "B", "B", "B", "B", "B", "B", "B", "B", "B", "B", "B", "B", "B", "B", "B", "B", "Hf", "Hf", "Hf", "Hf", "Hf", "Hf", "Hf", "Hf", "Hf", "B", "B", "B", "B", "B", "B", "B", "B", "B", "B", "B", "B", "B", "B", "B", "B", "B", "B", "Hf", "Hf", "Hf", "Hf", "Hf", "Hf", "Hf", "Hf", "Hf", "B", "B", "B", "B", "B", "B", "B", "B", "B", "B", "B", "B", "B", "B", "B", "B", "B", "B", "Al", "Al", "Al", "Al", "Al", "Al", "Al", "Al", "Al", "Al", "Al", "Al", "Al", "Al", "Al", "Al", "Al", "Al", "Al", "Al", "Al", "Al", "Al", "Al", "Al", "Al", "Al", "Al", "Al", "Al", "Al", "Al", "Al", "Al", "Al", "Al", "Al", "Al", "Al", "Al"], "positions_angstrom": [[-10.963, 2.713, 5.5], [-12.529, 5.426, 5.5], [-7.831, 2.713, 5.5], [-9.397, 5.426, 5.5], [-4.698, 2.713, 5.5], [-6.264, 5.426, 5.5], [-14.095, 2.713, 5.5], [-1.566, 2.713, 5.5], [-3.132, 5.426, 5.5], [-10.962, 4.521, 7.176], [-12.529, 7.234, 7.176], [-7.83, 4.521, 7.176], [-9.396, 1.808, 7.176], [-4.698, 4.521, 7.176], [-6.264, 1.808, 7.176], [-14.095, 4.521, 7.176], [-1.566, 4.521, 7.176], [-3.132, 1.808, 7.176], [-9.398, 3.617, 7.176], [-10.964, 6.33, 7.176], [-6.265, 3.617, 7.176], [-7.831, 6.33, 7.176], [-3.133, 3.617, 7.176], [-4.699, 0.905, 7.176], [-12.53, 3.617, 7.176], [-0.0, 3.617, 7.176], [-1.567, 0.905, 7.176], [-10.963, 2.713, 8.914], [-12.529, 5.425, 8.914], [-7.831, 2.713, 8.914], [-9.397, 5.425, 8.914], [-4.698, 2.713, 8.914], [-6.265, 5.425, 8.914], [0.0, 0.0, 8.914], [-1.566, 2.713, 8.914], [-3.132, 5.425, 8.914], [-10.962, 4.52, 10.666], [-12.526, 7.231, 10.66], [-7.832, 4.518, 10.659], [-9.396, 1.808, 10.665], [-4.698, 4.516, 10.649], [-6.265, 1.81, 10.659], [0.003, 1.81, 10.66], [-1.564, 4.517, 10.65], [-3.131, 1.81, 10.655], [-9.395, 3.616, 10.665], [-10.962, 6.329, 10.665], [-6.264, 3.614, 10.659], [-7.831, 6.331, 10.659], [-3.13, 3.613, 10.655], [-4.698, 0.907, 10.649], [-12.526, 3.618, 10.66], [0.003, 3.614, 10.66], [-1.564, 0.906, 10.649], [-10.963, 2.714, 12.402], [-12.526, 5.427, 12.408], [-7.829, 2.714, 12.406], [-9.393, 5.427, 12.399], [-4.696, 2.713, 12.397], [-6.259, 5.426, 12.37], [-0.001, 0.001, 12.372], [-1.564, 2.713, 12.398], [-3.13, 5.425, 12.36], [-10.96, 4.516, 14.176], [-12.542, 7.234, 14.128], [-7.81, 4.522, 14.12], [-9.39, 7.228, 14.174], [-4.687, 4.531, 14.089], [-6.251, 1.796, 14.158], [-14.103, 4.51, 14.16], [-1.572, 4.53, 14.09], [-3.13, 1.791, 14.153], [-9.386, 3.624, 14.176], [-10.963, 6.337, 14.177], [-6.249, 3.627, 14.158], [-7.811, 6.331, 14.122], [-3.129, 3.632, 14.152], [-4.687, 0.894, 14.088], [-12.538, 3.619, 14.128], [-0.008, 3.627, 14.16], [-1.571, 0.895, 14.088], [-3.139, 2.71, 16.189], [-3.134, 5.421, 15.726], [-6.151, 5.417, 15.734], [-9.002, 5.411, 15.86], [-11.711, 5.412, 16.102], [-14.441, 5.419, 16.181], [-5.934, 2.705, 16.18], [-8.672, 2.699, 16.108], [-11.391, 8.124, 15.889], [-14.221, 8.131, 15.738], [-1.723, 1.301, 17.986], [-1.721, 4.103, 17.992], [-4.554, 4.103, 17.99], [-7.379, 4.096, 17.986], [-10.186, 4.056, 17.991], [-12.996, 4.024, 17.99], [-4.552, 6.726, 17.986], [-7.378, 6.735, 17.988], [-10.184, 6.765, 17.991], [-12.993, 6.807, 17.989], [-3.138, 2.699, 20.062], [-3.138, 5.412, 20.062], [-5.957, 5.412, 20.062], [-8.776, 5.412, 20.062], [-11.595, 5.412, 20.062], [-14.414, 5.412, 20.062], [-5.957, 2.699, 20.062], [-8.776, 2.699, 20.062], [-11.595, 8.124, 20.062], [-14.414, 8.124, 20.062], [-1.728, 1.342, 22.057], [-1.728, 4.055, 22.057], [-4.547, 4.055, 22.057], [-7.366, 4.055, 22.057], [-10.185, 4.055, 22.057], [-13.004, 4.055, 22.057], [-4.547, 6.768, 22.057], [-7.366, 6.768, 22.057], [-10.185, 6.768, 22.057], [-13.004, 6.768, 22.057]]}, "structure_relaxed_by_DFT": {"cell_angstrom": [[0.0, 5.425, 0.0], [-14.096, 2.713, 0.0], [0.0, 0.0, 27.557]], "elements": ["Hf", "Hf", "Hf", "Hf", "Hf", "Hf", "Hf", "Hf", "Hf", "B", "B", "B", "B", "B", "B", "B", "B", "B", "B", "B", "B", "B", "B", "B", "B", "B", "B", "Hf", "Hf", "Hf", "Hf", "Hf", "Hf", "Hf", "Hf", "Hf", "B", "B", "B", "B", "B", "B", "B", "B", "B", "B", "B", "B", "B", "B", "B", "B", "B", "B", "Hf", "Hf", "Hf", "Hf", "Hf", "Hf", "Hf", "Hf", "Hf", "B", "B", "B", "B", "B", "B", "B", "B", "B", "B", "B", "B", "B", "B", "B", "B", "B", "B", "Al", "Al", "Al", "Al", "Al", "Al", "Al", "Al", "Al", "Al", "Al", "Al", "Al", "Al", "Al", "Al", "Al", "Al", "Al", "Al", "Al", "Al", "Al", "Al", "Al", "Al", "Al", "Al", "Al", "Al", "Al", "Al", "Al", "Al", "Al", "Al", "Al", "Al", "Al", "Al"], "positions_angstrom": [[-10.963, 2.713, 5.5], [-12.529, 5.426, 5.5], [-7.831, 2.713, 5.5], [-9.397, 5.426, 5.5], [-4.698, 2.713, 5.5], [-6.264, 5.426, 5.5], [-14.095, 2.713, 5.5], [-1.566, 2.713, 5.5], [-3.132, 5.426, 5.5], [-10.962, 4.521, 7.176], [-12.529, 7.234, 7.176], [-7.83, 4.521, 7.176], [-9.396, 1.808, 7.176], [-4.698, 4.521, 7.176], [-6.264, 1.808, 7.176], [-14.095, 4.521, 7.176], [-1.566, 4.521, 7.176], [-3.132, 1.808, 7.176], [-9.398, 3.617, 7.176], [-10.964, 6.33, 7.176], [-6.265, 3.617, 7.176], [-7.831, 6.33, 7.176], [-3.133, 3.617, 7.176], [-4.699, 0.905, 7.176], [-12.53, 3.617, 7.176], [-0.0, 3.617, 7.176], [-1.567, 0.905, 7.176], [-10.963, 2.713, 8.914], [-12.529, 5.425, 8.914], [-7.831, 2.713, 8.914], [-9.397, 5.425, 8.914], [-4.698, 2.713, 8.914], [-6.265, 5.425, 8.914], [0.0, 0.0, 8.914], [-1.566, 2.713, 8.914], [-3.132, 5.425, 8.914], [-10.962, 4.522, 10.657], [-12.525, 7.234, 10.652], [-7.833, 4.521, 10.651], [-9.397, 1.809, 10.657], [-4.698, 4.52, 10.642], [-6.265, 1.809, 10.648], [0.003, 1.81, 10.649], [-1.564, 4.52, 10.643], [-3.131, 1.81, 10.643], [-9.398, 3.616, 10.657], [-10.963, 6.329, 10.657], [-6.266, 3.615, 10.648], [-7.834, 6.329, 10.651], [-3.132, 3.615, 10.643], [-4.699, 0.905, 10.642], [-12.526, 3.617, 10.653], [0.002, 3.616, 10.649], [-1.565, 0.905, 10.643], [-10.961, 2.713, 12.403], [-12.529, 5.425, 12.406], [-7.828, 2.712, 12.403], [-9.397, 5.425, 12.4], [-4.696, 2.712, 12.392], [-6.261, 5.424, 12.363], [-0.001, -0.0, 12.366], [-1.567, 2.712, 12.392], [-3.131, 5.425, 12.352], [-10.965, 4.513, 14.172], [-12.544, 7.239, 14.128], [-7.81, 4.527, 14.123], [-9.386, 7.224, 14.173], [-4.687, 4.533, 14.093], [-6.246, 1.792, 14.153], [-14.11, 4.505, 14.156], [-1.576, 4.533, 14.092], [-3.131, 1.79, 14.146], [-9.384, 3.625, 14.175], [-10.969, 6.336, 14.175], [-6.247, 3.63, 14.154], [-7.812, 6.321, 14.123], [-3.132, 3.632, 14.147], [-4.688, 0.889, 14.092], [-12.542, 3.61, 14.135], [-0.017, 3.629, 14.156], [-1.576, 0.889, 14.095], [-3.143, 2.706, 16.18], [-3.136, 5.42, 15.717], [-6.126, 5.419, 15.733], [-8.913, 5.412, 15.931], [-11.632, 5.404, 16.147], [-14.417, 5.415, 16.176], [-5.968, 2.706, 16.176], [-8.762, 2.699, 16.157], [-11.485, 8.115, 15.964], [-14.252, 8.129, 15.739], [-1.732, 1.304, 17.977], [-1.726, 4.104, 17.973], [-4.555, 4.103, 17.975], [-7.373, 4.093, 17.996], [-10.193, 4.057, 18.02], [-13.013, 4.023, 18.002], [-4.559, 6.728, 17.973], [-7.373, 6.734, 17.993], [-10.19, 6.764, 18.017], [-13.008, 6.803, 17.995], [-3.141, 2.703, 20.007], [-3.141, 5.416, 20.007], [-5.96, 5.416, 20.007], [-8.78, 5.416, 20.007], [-11.599, 5.416, 20.007], [-14.418, 5.416, 20.007], [-5.96, 2.703, 20.007], [-8.78, 2.703, 20.007], [-11.599, 8.128, 20.007], [-14.418, 8.128, 20.007], [-1.732, 1.346, 22.002], [-1.732, 4.059, 22.002], [-4.551, 4.059, 22.002], [-7.37, 4.059, 22.002], [-10.189, 4.059, 22.002], [-13.008, 4.059, 22.002], [-4.551, 6.772, 22.002], [-7.37, 6.772, 22.002], [-10.189, 6.772, 22.002], [-13.008, 6.772, 22.002]]}, "work_of_adhesion_is_capped": "The calculated work to part is larger than the metal's own work of cohesion, so the work of adhesion is the latter. The work to part is the interface's, and a margin of under about 0.1 J/m² doesn't settle which would break first.", "run_times": ["search of a film's placings with PET-MAD (121 atoms): 68 s on 16 vCPUs (Intel Xeon).", "r²SCAN+rVV10 relaxation of a slab, 5 runs (40 to 121 atoms): 38 to 271 s each on 16 vCPUs (AMD EPYC)."]}